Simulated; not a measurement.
{"formula": "NaZnSbSe3", "space_group": "P2_1/m", "property": "Bader charges", "method": {"name": "r²SCAN+rVV10, with Bader's analysis of the density", "program": "our DFT code", "known_error": "In our tests on over 100 crystals, our DFT code's and VASP's mean charges of an element differed by 0.01 e in the median, and by about 0.3 e at most, in perchlorates, where our DFT code's match a calculation with all the electrons."}, "notes": ["Sites are numbered by element in the order of the structure's list, and are given only where an element's atoms differ by 0.05 e or more.", "A Bader charge is not an oxidation state: in a salt it's usually smaller, and in an alloy it also counts how the atoms share the space.", "Our own script averages the atoms' charges, and gives any maximum of the density on a bond between two like atoms of a non-metal or metalloid to those atoms.", "The values leave out spin–orbit coupling.", "The remaining notes are on the crystal's structure and ground state.", "The gap in r²SCAN+rVV10 is typically 20 to 30% too narrow, by our tests."], "values": {"mean_charges_e": {"Na": 0.87, "Zn": 0.76, "Sb": 1.06, "Se": -0.9}, "charges_of_unlike_sites_e": {"Se1": -0.9, "Se2": -0.84, "Se3": -0.96}, "mean_basin_volumes_Å3": {"Na": 10.2, "Zn": 14.2, "Sb": 23.9, "Se": 34.9}}, "structure": {"cell": {"a": 8.651, "b": 4.006, "c": 9.23, "beta": 96.8}, "sites": [["Na", "2e", 0.1613, 0.25, 0.214], ["Zn", "2e", 0.0908, 0.25, 0.5943], ["Sb", "2e", 0.6492, 0.25, 0.147], ["Se", "2e", 0.1236, 0.25, 0.8632], ["Se", "2e", 0.6034, 0.25, 0.8644], ["Se", "2e", 0.8009, 0.25, 0.5145]], "relaxed_in": "r²SCAN+rVV10", "starting_structure": "a calculated one from the Alexandria database"}, "ground_state": {"method": "r²SCAN+rVV10", "program": "our DFT code", "energy_above_hull_meV_per_atom": 76, "magnetic_order": "none"}, "notes_on_the_results": {"notes": ["The basins leave out 4% of the cell, where the density is under 0.001 electrons per bohr³."]}, "run_times": {"this_property": ["Our DFT code, r²SCAN+rVV10 single point with Bader charges (12 atoms, 120 k-points): 15 s on 16 vCPUs (Intel Xeon)."]}}